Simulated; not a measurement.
{"series": "The resistivity of S between the sites in conductors for wiring", "what_changes": "the conductor, and the site in a compound", "about": "These values are gathered from the members' own records, and the series may have further members that aren't given here. A pair of members is compared in the methods that have both. The methods disagree on it if two put it in opposite orders, each by more than any stated margin, and it's otherwise too close to tell if one is within that margin. Signs are counted likewise. A percentage is null where the mean size is within the margin. Agreement between methods doesn't show that they're right.", "quantities": [{"quantity": "the added resistivity in the dilute limit, in µΩ·cm per at.%, as a mean over directions", "methods_and_checks": ["The cold residual resistivity of a lone relaxed defect, by plane-wave PAW DFT, with no spin–orbit coupling. This method passed its lab check on elemental metals. The main method differed from the measured residual resistivities of 67 solutes and vacancies, in 12 elemental metals, by 30% on average, where our limit for passing is 35%. The 6 vacancies were off by a factor of 1.6 on average (5 too high), and the 12 solutes in cobalt by a factor of 1.6 on average (11 too low). The worst was a magnetic solute, too low by a factor of 4.9 in r²SCAN, but within a quarter in three other functionals. The main method differed from 6 less certain values, among them Ru's only two, by a factor of 2.3 on average. We found no measurement for Rh, Ir or a compound."], "members": [{"member": "Cu: S between the sites", "note": "Its r²SCAN energy of formation is about 0.4 eV lower than in the small cell, and so may not have converged.", "r²SCAN": 9.93, "PBEsol": 9.8, "RPBE": 9.86, "LAK": 10.1}, {"member": "Al3Sc: S begun between the sites, with a host atom displaced", "note": "A host atom has moved 1.34 Å from its site, so the name says only how the defect began, and the method is less reliable for it. Its r²SCAN energy of formation is about 0.3 eV lower than in the small cell, and so may not have converged.", "r²SCAN": 22.2, "PBEsol": 22.3, "RPBE": 24.1, "LAK": 22.7}, {"member": "CoSi2: S as an extra atom that has pushed Co off its site", "note": "A host atom has moved 2.71 Å from its site, so the method is less reliable for it. In r²SCAN it lies 0.6 eV above two separate defects, S on the Co site and an extra Co atom, so it's probably only metastable against parting into those.", "r²SCAN": 21.3, "PBEsol": 21.1, "RPBE": 21.4, "LAK": 21.9}, {"member": "CuAl2: S between the sites", "r²SCAN": 13.2, "PBEsol": 12.2, "RPBE": 11.7, "LAK": 13.4}, {"member": "Ir: S between the sites", "note": "Spin–orbit coupling, which these values lack, raises the small cell's by 21%.", "r²SCAN": 4.99, "PBEsol": 4.91, "RPBE": 5.01, "LAK": 5.27}, {"member": "Mo: S between the sites", "note": "Its r²SCAN energy of formation is about 0.3 eV lower than in the small cell, and so may not have converged.", "r²SCAN": 11.4, "PBEsol": 10.6, "RPBE": 11.2, "LAK": 13.0}, {"member": "NiAl: S between the sites", "note": "Its r²SCAN energy of formation is about 0.3 eV lower than in the small cell, and so may not have converged.", "r²SCAN": 13.7, "PBEsol": 13.4, "RPBE": 13.5, "LAK": 14.2}, {"member": "NiSi: S begun between the sites, with a host atom displaced", "note": "A host atom has moved 1.58 Å from its site, so the name says only how the defect began, and the method is less reliable for it. Another form lies within 0.04 eV, and may be the real one.", "r²SCAN": 36.2, "PBEsol": 35.6, "RPBE": 35.8, "LAK": 37.0}, {"member": "Rh: S between the sites", "r²SCAN": 3.83, "PBEsol": 3.91, "RPBE": 3.96, "LAK": 3.8}, {"member": "Ru: S between the sites", "r²SCAN": 7.93, "PBEsol": 7.87, "RPBE": 8.04, "LAK": 8.28}, {"member": "RuAl: S between the sites", "note": "Its r²SCAN energy of formation is about 0.3 eV lower than in the small cell, and so may not have converged.", "r²SCAN": 4.88, "PBEsol": 4.84, "RPBE": 4.87, "LAK": 4.95}, {"member": "Ta: S between the sites", "r²SCAN": 7.82, "PBEsol": 7.2, "RPBE": 7.67, "LAK": 8.8}, {"member": "TiSi2: S as an extra atom that has pushed Si off its site", "note": "A host atom has moved 3.33 Å from its site, so the method is less reliable for it. In r²SCAN the pair of the guest and the pushed atom is hardly bound, if at all, as its energy is -0.02 eV against two separate defects, S on the Si site and an extra Si atom.", "r²SCAN": 15.4, "PBEsol": 14.6, "RPBE": 15.3, "LAK": 15.6}, {"member": "Al: S between the sites", "note": "Its r²SCAN energy of formation is about 0.5 eV lower than in the small cell, and so may not have converged.", "r²SCAN": 4.6, "PBEsol": 4.41, "RPBE": 4.39, "LAK": 4.81}, {"member": "Co: S between the sites"}, {"member": "Nb: S between the sites", "r²SCAN": 7.83, "PBEsol": 7.31, "RPBE": 7.67, "LAK": 8.7}, {"member": "W: S between the sites", "note": "Its r²SCAN energy of formation is about 0.4 eV lower than in the small cell, and so may not have converged. Spin–orbit coupling, which these values lack, raises the small cell's by 23%.", "r²SCAN": 18.4, "PBEsol": 15.2, "RPBE": 17.9, "LAK": 22.7}, {"member": "Ag: S between the sites", "r²SCAN": 9.85, "PBEsol": 9.98, "RPBE": 9.77, "LAK": 9.29}, {"member": "Au: S between the sites", "note": "Its r²SCAN energy of formation is about 0.5 eV lower than in the small cell, and so may not have converged.", "r²SCAN": 9.66, "PBEsol": 9.64, "RPBE": 9.63, "LAK": 9.52}, {"member": "Ni: S between the sites"}, {"member": "Pd: S between the sites"}, {"member": "Pt: S between the sites"}, {"member": "V: S between the sites"}]}]}